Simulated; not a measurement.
{"formula": "Na2YUTe4", "space_group": "P2/m", "property": "band gap", "method": {"name": "HSE06, without phonons or spin–orbit coupling", "program": "dft", "known_error": "We have no test on such magnets, and in our tests on four magnetic dioxides of actinides HSE06 missed the measured gap by 0.3 eV on average."}, "notes": ["The least direct gap is taken within one spin.", "Spin–orbit coupling, which is left out, splits the 5f bands of uranium, and may change this gap markedly.", "HSE06 with spin–orbit coupling isn't set up here for magnets.", "Coordinates of k are in the reciprocal axes of the conventional cell.", "The remaining notes are on the crystal's structure and ground state.", "A partly filled 5f shell has several states in r²SCAN, and a calculation can end in one that is up to 0.1 eV per atom above the lowest, with another gap and another ranking of the magnetic orders.", "The ground state's moments on uranium are the spins alone, without the orbital moments that spin–orbit coupling brings. The real moments on uranium, and their order, may be quite different, or they may vanish.", "Spin–orbit coupling, which is left out, splits the 5f bands of uranium, and may change the band gap markedly.", "r²SCAN+rVV10 can choose the wrong magnetic order, or give one to a crystal that really has none."], "caution": "The crystal's structure or ground state is in some doubt; see the notes after the results.", "structure": {"cell": {"a": 7.737, "b": 4.458, "c": 7.865, "beta": 109.07}, "sites": [["Na", "1a", 0, 0, 0], ["Na", "1e", 0.5, 0.5, 0], ["Y", "1f", 0, 0.5, 0.5], ["U", "1g", 0.5, 0, 0.5], ["Te", "2m", 0.2397, 0, 0.7375], ["Te", "2n", 0.2461, 0.5, 0.2587]], "relaxed_in": "r²SCAN+rVV10", "starting_structure": "a calculated one from the Alexandria database"}, "values": {"band_gap_eV": 0.76, "gap_type": "indirect, but nearly direct", "valence_top_at": "Γ", "conduction_bottom_at": "zone-boundary point k = (0.5, 0.5, −0.5)", "least_direct_gap_eV": 0.77, "least_direct_gap_at": "Γ", "band_gap_with_spin_orbit_eV": null}, "ground_state": {"method": "r²SCAN+rVV10", "program": "dft", "energy_above_hull_meV_per_atom": 4, "band_gap_eV": 0.2, "magnetic_order": "ferromagnetic", "kind_of_order_is_decided_in_this_method": false}, "notes_on_the_results": {"notes": ["Both edges belong to the majority spin.", "The remaining notes are on the crystal's structure and ground state.", "The magnetic order is undecided, since the lowest states are too close to rank with confidence.", "The gap depends on the order: in r²SCAN+rVV10 and on the same k-points, another state, with opposed spins and no net moment, has a gap that is 0.08 eV wider."]}, "run_times": {"this_property": ["HSE06 single point with band energies, 3 runs (8 atoms, 45 k-points, spin-polarised): from 9.7 min to 21 min (both of those: bands at 9 k-points) on 16 vCPUs (Intel Xeon), summing to 43 min.", "PBEsol+U single point, 2 runs (8 atoms, 12 k-points, spin-polarised): 7 to 58 s each on 4 vCPUs (AMD EPYC).", "PBEsol+U search for the lowest filling of the orbitals (8 atoms, 12 k-points, spin-polarised, light settings): 35 s on 4 vCPUs (AMD EPYC).", "Together these used 12 vCPU-hours."]}}